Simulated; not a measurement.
{"formula": "Dy4B6O15", "space_group": "C2/c", "property": "lattice thermal conductivity", "of": {"temperature_K": 600}, "method": {"name": "the phonons' Boltzmann equation with three-phonon, four-phonon and isotope scattering, and wave-like tunnelling between branches, on forces from r²SCAN", "program": "Our DFT code, phono3py 4.13 and FourPhonon 1.3, with our own scripts for the force constants", "known_error": "In our test of r²SCAN near 300 K on 44 crystals that are bonded in three dimensions, it lay typically 13% above single crystals' measured values and 50% above polycrystals', and one in ten was off by a factor of 2."}, "notes": ["The conductivity is a mean over directions, for the perfect lattice as it is at 0 K, whether or not that survives to this temperature.", "The force constants were fitted to the forces in 70 randomly displaced supercells, with Born charges found by perturbation theory in our DFT code with r²SCAN.", "The strongest bonds set the cubic forces' share, which says little of a loosely held atom.", "The carriers' medians are weighted by the heat that each mode carries, and that of the free path needn't be the product of the other two. These medians follow whichever modes still carry the heat, so more scattering can raise them.", "Branches are counted from the lowest at each wavevector.", "The phonons' mesh has 90 wavevectors, and a listed mode's share of the heat is that of all its equivalent wavevectors together. The modes nearest Γ also stand for the longer waves that the mesh misses, so their shares, and those of the lowest frequencies, depend on the mesh.", "Tunnelling between branches is in the conductivity, and is left out of the shares of the heat and of the medians.", "The 4f levels of Dy, which scatter phonons and hold heat in a real crystal, are left out.", "An element's sites are numbered in the order in which the structure lists them.", "Wavevectors q are in the reciprocal axes of the conventional cell.", "Our tests of these vibrations against measurement had no crystal with a partly filled 4f shell in the core.", "The remaining notes are on the crystal's structure and ground state.", "The measured crystal that matches it was made under high pressure, and may be only metastable at normal pressure.", "Dy is calculated as trivalent, with its 4f electrons held in the core, so their moment and levels are left out. Its PAW file is pslibrary's, regenerated with an added f projector that was set by agreement with VASP.", "The gap in r²SCAN is usually too narrow, but the 4f levels that are left out, above all Pr's and Tb's, can really lie inside a wide gap, and make the real one narrower still."], "values": {"conductivity_W_per_m_K": 2.7, "conductivity_by_axis_W_per_m_K": {"a": 2.5, "b": 2.9, "c": 2.6}, "principal_conductivities_W_per_m_K": [2.1, 2.9, 3.1], "isotopically_pure_conductivity_W_per_m_K": 2.7, "conductivity_in_100_nm_grains_W_per_m_K": 2.4, "conductivity_by_axis_within_one_100_nm_grain_W_per_m_K": {"a": 2.1, "b": 2.7, "c": 2.3}, "frequency_below_which_heat_is_carried_in_100_nm_grains_cm-1": {"50%": 70, "90%": 643}, "percent_of_heat_by_the_lowest_three_branches_in_100_nm_grains": 43, "lattice_thermal_diffusivity_mm2_per_s": 0.73, "isochoric_heat_capacity_MJ_per_m3_K": 3.66, "heat_carriers": {"median_free_path_nm": 13, "median_speed_km_per_s": 2.8, "median_lifetime_ps": 4.7, "percent_of_heat_capacity_that_carries_half_the_heat": 0.6}, "frequency_below_which_heat_is_carried_cm-1": {"50%": 66, "90%": 580}, "percent_of_heat_by_frequency_cm-1": {"0 to 100": 71, "100 to 200": 8, "200 to 300": 4, "300 to 400": 2, "400 to 500": 3, "500 to 600": 2, "600 to 700": 3, "700 to 800": 3, "over 800": 3}, "percent_of_heat_by_branch": {"1": 20, "2": 20, "3": 8, "4": 10, "5": 7, "6": 2, "7 to 150": 33}, "modes_that_carry_the_most_heat": [{"branch": 1, "at": "q = (0, 0, 1/3)", "equivalent_wavevectors": 2, "frequency_cm-1": 21, "speed_km_per_s": 3.6, "lifetime_ps": 38, "percent_of_heat": 4.7}, {"branch": 2, "at": "q = (1/3, 0, 0)", "equivalent_wavevectors": 2, "frequency_cm-1": 36, "speed_km_per_s": 3.8, "lifetime_ps": 15, "percent_of_heat": 4.0}, {"branch": 5, "at": "q = (1/3, 0, −1/3)", "equivalent_wavevectors": 2, "frequency_cm-1": 70, "speed_km_per_s": 5.5, "lifetime_ps": 7.4, "percent_of_heat": 3.9}, {"branch": 2, "at": "q = (0, 1/5, 1/3)", "equivalent_wavevectors": 4, "frequency_cm-1": 61, "speed_km_per_s": 3.0, "lifetime_ps": 5.7, "percent_of_heat": 2.9}, {"branch": 1, "at": "q = (0, 1/5, 1/3)", "equivalent_wavevectors": 4, "frequency_cm-1": 53, "speed_km_per_s": 2.9, "lifetime_ps": 6.2, "percent_of_heat": 2.8}, {"branch": 3, "at": "q = (0, 0, 1/3)", "equivalent_wavevectors": 2, "frequency_cm-1": 35, "speed_km_per_s": 4.7, "lifetime_ps": 13, "percent_of_heat": 2.8}, {"branch": 2, "at": "q = (0, 0, 1/3)", "equivalent_wavevectors": 2, "frequency_cm-1": 23, "speed_km_per_s": 3.8, "lifetime_ps": 19, "percent_of_heat": 2.7}, {"branch": 4, "at": "q = (1/3, 0, 0)", "equivalent_wavevectors": 2, "frequency_cm-1": 62, "speed_km_per_s": 4.7, "lifetime_ps": 6.1, "percent_of_heat": 2.5}], "heat_capacity_weighted_anharmonic_linewidth_percent_of_frequency": 3.3, "cubic_forces_at_classical_thermal_displacements_percent_of_harmonic": 16, "four_phonon_percent_of_heat_carrying_phonons_scattering": 9, "tunnelling_percent_of_conductivity": 36}, "structure": {"cell": {"a": 11.663, "b": 4.363, "c": 18.766, "beta": 96.63}, "sites": [["Dy", "8f", 0.1335, 0.203, 0.0991], ["Dy", "8f", 0.137, 0.2127, 0.3039], ["B", "8f", 0.0676, 0.2712, 0.6945], ["B", "8f", 0.0968, 0.2948, 0.9126], ["B", "8f", 0.1693, 0.1906, 0.4745], ["O", "4e", 0, 0.8678, 0.25], ["O", "8f", 0.0139, 0.1757, 0.6213], ["O", "8f", 0.0647, 0.4025, 0.197], ["O", "8f", 0.0846, 0.3729, 0.4302], ["O", "8f", 0.1282, 0.121, 0.9788], ["O", "8f", 0.1809, 0.1319, 0.7037], ["O", "8f", 0.1797, 0.2623, 0.8611], ["O", "8f", 0.2095, 0.2957, 0.5496]], "relaxed_in": "r²SCAN", "starting_structure": "a measured one from the Crystallography Open Database"}, "ground_state": {"method": "r²SCAN", "program": "our DFT code", "energy_above_hull_meV_per_atom": 30, "magnetic_order_without_4f_moments": "none"}, "notes_on_the_results": {"notes": ["The direction of the lowest principal value lies 39° from a.", "The conductivity would be 7% higher without four-phonon scattering, and unchanged in the relaxation-time approximation.", "Our own correction for the longest sound waves, which phono3py's mesh samples poorly, gives 8% of the conductivity.", "The grains' walls are taken to scatter every phonon. The conductivity in grains includes 0.97 W/(m K) of tunnelling, which was calculated again with the walls' scattering added to the modes' widths. The values by axis within one grain include tunnelling.", "Tunnelling isn't calculated again for the mean values without four-phonon scattering and with one isotope of each element, but is held at 0.97 W/(m K).", "By the fitted force constants, the lowest optical mode at Γ is 54 cm⁻¹, moving the atoms mostly along a, with 85% of its kinetic energy on Dy (52% on Dy2 and 33% on Dy1) and 12% on O; and the lowest mode of the waves that double the cell, at q = (0, 0, 1/2), is 32 cm⁻¹, moving the atoms mostly along a, with 71% of its kinetic energy on Dy (37% on Dy2 and 34% on Dy1) and 23% on O. Under 40 cm⁻¹ the fit can be off by tens of cm⁻¹, and can hide a weak instability. A mode can be low because its atoms are heavy, so these shares needn't show which atom is held most loosely.", "A separate calculation of its harmonic spectrum, by frozen waves, found no imaginary mode at its own wavevectors."]}, "run_times": {"this_property": ["Drawing of randomly displaced supercells: 9 s on 4 vCPUs (Intel Xeon).", "Our DFT code, r²SCAN single point, 74 runs: from 9 s (150 atoms, 2 k-points) to 74 s (250 atoms, 3 k-points) on 16 vCPUs, summing to 32 min.", "Our DFT code, r²SCAN DFPT permittivity and Born charges with their ground state (50 atoms, 24 k-points): 3.5 min on 16 vCPUs (Intel Xeon).", "phono3py and FourPhonon, phonon Boltzmann transport with three-phonon scattering and randomly sampled four-phonon processes, after a fit of force constants to given forces (50 atoms, 90 three-phonon q-points): 23 min on 16 vCPUs (Intel Xeon).", "Together these used 16 vCPU-hours."]}}